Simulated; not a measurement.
{"material": "amorphous Sn₇₀Si₁₆Zn₁₄ oxide", "family": "amorphous oxide semiconductors", "design": {"base": "Sn", "second": "Zn", "second_percent": 14, "third": "Si", "third_percent": 16, "fourth": null, "fourth_percent": 0}, "nominal_atomic_percent": {"O": 65.03, "Si": 5.59, "Sn": 24.48, "Zn": 4.9}, "method": "One cell of this glass, which learned potentials quenched from the melt and DFT then relaxed. One cell's values scatter about the glass's. Springs kept the hot anions from pairing. So fast a quench leaves more disorder than a real glass has, and the composition may really crystallise or unmix. VASP then calculated the cells in r²SCAN+rVV10 at one k-point, without spin. A cell counts as relaxed if no force is over 0.15 eV/Å. A learned potential proposes how the ions follow a strain or a field, and directions in which it slides are pinned. That can leave one cell's modulus a fifth too high. The moduli are Voigt's averages, an upper bound. Neighbours are counted within 1.32 times the cation's usual distance to its three nearest anions, and their means are over the cations. The mean bond length averages each kind of bond's median. The formation energy is from the elements' crystals and molecules, whose runs had their own cutoff and k-meshes, with no correction. The electrons' responses are plain r²SCAN's. The spectrum is of independent electrons on a finer mesh, with the empty bands raised by HSE06's shift. Tauc's line is fitted where α is 30,000 to 200,000 per cm, and no gap is given where it ends well below the cells' lowest transitions. The index is at 633 nm, from ε∞ in a finite field, with that spectrum's dispersion.", "check_against_measurements": {"summary": "Against measurements on dense films and bulk glasses of oxides and oxynitrides, this method's mean error, and its root-mean-square error in a change, were: density 1% low and 5% (45 cases); Young's modulus 18% low and 21% (29 cases); index 1% high and 3% (34 cases); dielectric constant κ 3% low and 37% (76 cases); Tauc gap 13% low and 23% (31 cases, and 1 with no value). Over amorphous materials of all sorts, they were 1% high and 2% for 50 bond lengths, and 1% high and 13% for 53 coordination numbers. No formation energy or thermal conductivity was compared.", "properties": {"density": {"bar": "met", "least_change_taken_as_resolved": "12%"}, "Young's modulus": {"bar": "missed, with an error in a change of 21% (23% among films), against a bar of 11% and 64% for predicting no change", "least_change_taken_as_resolved": "26%"}, "refractive index": {"bar": "missed, with an error in a change of 4.1% among films, against a bar of 3.5% and 19% for predicting no change", "least_change_taken_as_resolved": "7%"}, "dielectric constant κ": {"bar": "missed, with an error in a change of 37% (45% among films), against a bar of 15% and 90% for predicting no change", "least_change_taken_as_resolved": "57%"}, "mean bond length": {"bar": "missed, with an error in a change of 2.7% among films, against a bar of 2% and 22% for predicting no change", "least_change_taken_as_resolved": "4%"}, "mean coordination number": {"bar": "missed, with an error in a change of 13% (15% among films), against a bar of 10% and 69% for predicting no change", "least_change_taken_as_resolved": "17%"}}}, "atoms_in_the_cell": {"O": 65, "Si": 6, "Sn": 24, "Zn": 5}, "density_g_per_cm3": 5.627, "youngs_modulus_gpa": 105.207, "mean_coordination": 5.257, "mean_bond_length_angstrom": 1.988, "formation_energy_ev_per_atom": -1.923, "bulk_modulus_gpa": 88.216, "shear_modulus_gpa": 40.426, "failures": [], "structure_from_the_learned_potential": {"cubic_cell_side_angstrom": 10.917, "positions_angstrom": {"O": [[10.404, 0.031, 5.401], [1.677, 5.442, 4.72], [4.907, 0.408, 4.885], [8.845, 0.163, 2.723], [7.649, 8.818, 9.186], [1.308, 3.137, 6.378], [5.639, 5.799, 5.02], [2.308, 7.965, 0.596], [8.932, 8.959, 0.495], [7.851, 4.6, 5.81], [3.572, 10.555, 1.318], [10.794, 2.831, 9.593], [0.621, 10.037, 1.902], [0.646, 3.834, 2.353], [8.064, 3.489, 2.577], [10.587, 6.861, 9.61], [2.558, 10.191, 5.694], [4.443, 4.713, 10.52], [3.354, 6.833, 9.19], [2.425, 1.828, 4.206], [3.301, 7.464, 3.253], [2.879, 3.159, 8.596], [2.894, 9.909, 9.208], [0.792, 8.377, 5.025], [5.114, 2.2, 2.295], [0.172, 9.759, 10.25], [5.435, 4.911, 8.283], [1.585, 5.356, 7.686], [5.463, 7.571, 7.981], [7.075, 8.614, 4.971], [3.674, 4.296, 6.274], [3.18, 7.266, 5.994], [9.264, 5.065, 0.721], [5.252, 8.039, 10.858], [9.854, 9.046, 7.467], [8.128, 6.327, 3.595], [8.405, 3.329, 9.883], [4.771, 9.662, 6.921], [6.587, 10.836, 0.63], [7.944, 6.861, 7.165], [9.465, 4.766, 7.843], [7.125, 5.826, 10.335], [9.087, 0.68, 10.12], [9.169, 1.891, 7.727], [6.081, 2.773, 0.065], [6.873, 8.326, 2.354], [5.987, 4.949, 2.04], [5.943, 3.19, 4.778], [1.575, 1.009, 10.502], [1.491, 8.204, 7.62], [10.391, 1.778, 1.409], [6.117, 2.585, 7.579], [9.175, 8.719, 3.772], [2.871, 5.629, 1.519], [0.788, 6.991, 2.435], [8.213, 1.456, 4.91], [0.887, 0.61, 7.598], [3.618, 4.116, 3.548], [3.65, 1.187, 7.077], [10.503, 2.782, 4.6], [7.587, 10.449, 6.632], [2.971, 2.702, 0.938], [10.119, 6.136, 5.745], [0.84, 4.841, 10.765], [4.394, 1.31, 9.724]], "Si": [[9.339, 2.071, 9.392], [2.383, 4.007, 7.287], [2.354, 7.057, 1.935], [4.0, 10.863, 6.141], [7.733, 7.887, 3.612], [8.869, 5.672, 6.647]], "Sn": [[1.047, 2.834, 0.49], [4.363, 2.129, 4.091], [2.593, 0.99, 8.758], [5.868, 4.288, 6.499], [3.551, 8.347, 7.936], [5.029, 3.166, 9.274], [6.995, 8.608, 7.213], [5.315, 6.424, 9.723], [7.006, 4.732, 3.805], [7.405, 4.249, 0.595], [8.452, 10.362, 4.769], [9.946, 4.923, 9.731], [9.66, 8.628, 9.404], [9.906, 10.73, 0.869], [1.024, 6.683, 6.255], [2.01, 9.935, 0.279], [3.684, 5.848, 4.664], [0.598, 9.731, 6.615], [6.905, 8.917, 0.426], [9.279, 2.05, 3.164], [4.932, 0.93, 0.736], [4.182, 4.142, 1.508], [1.46, 3.529, 4.125], [10.664, 1.816, 6.399]], "Zn": [[0.059, 8.646, 3.149], [2.751, 8.723, 4.551], [1.685, 6.462, 9.975], [7.382, 1.435, 6.793], [10.793, 5.505, 1.729]]}}, "structure_relaxed_by_dft": {"cubic_cell_side_angstrom": 10.896, "positions_angstrom": {"O": [[10.367, 0.051, 5.4], [1.678, 5.439, 4.725], [4.91, 0.4, 4.867], [8.826, 0.146, 2.707], [7.625, 8.795, 9.163], [1.321, 3.137, 6.371], [5.635, 5.795, 5.011], [2.283, 7.955, 0.586], [8.916, 8.923, 0.502], [7.843, 4.571, 5.799], [3.56, 10.539, 1.318], [10.772, 2.816, 9.565], [0.619, 10.025, 1.895], [0.656, 3.82, 2.348], [8.063, 3.483, 2.567], [10.567, 6.846, 9.569], [2.553, 10.181, 5.685], [4.448, 4.697, 10.506], [3.346, 6.813, 9.168], [2.412, 1.818, 4.176], [3.3, 7.461, 3.242], [2.888, 3.162, 8.595], [2.892, 9.887, 9.184], [0.782, 8.373, 5.013], [5.106, 2.194, 2.29], [0.16, 9.748, 10.216], [5.492, 4.902, 8.292], [1.567, 5.354, 7.685], [5.449, 7.539, 7.946], [7.043, 8.565, 4.98], [3.679, 4.316, 6.285], [3.172, 7.273, 5.985], [9.253, 5.06, 0.715], [5.216, 8.041, 10.825], [9.829, 9.015, 7.439], [8.127, 6.298, 3.581], [8.378, 3.341, 9.85], [4.767, 9.656, 6.921], [6.581, 10.793, 0.649], [7.933, 6.825, 7.161], [9.486, 4.734, 7.811], [7.111, 5.869, 10.364], [9.047, 0.684, 10.108], [9.136, 1.886, 7.705], [6.098, 2.757, 0.061], [6.842, 8.294, 2.36], [5.98, 4.935, 2.045], [5.925, 3.183, 4.776], [1.578, 1.01, 10.48], [1.479, 8.198, 7.617], [10.37, 1.775, 1.406], [6.084, 2.57, 7.556], [9.149, 8.694, 3.781], [2.867, 5.621, 1.515], [0.786, 6.977, 2.443], [8.15, 1.451, 4.871], [0.889, 0.613, 7.59], [3.614, 4.118, 3.551], [3.639, 1.208, 7.047], [10.477, 2.775, 4.597], [7.577, 10.423, 6.62], [2.967, 2.697, 0.936], [10.098, 6.118, 5.713], [0.85, 4.824, 10.736], [4.403, 1.291, 9.703]], "Si": [[9.304, 2.071, 9.369], [2.386, 4.013, 7.29], [2.348, 7.049, 1.927], [4.0, 10.848, 6.127], [7.709, 7.854, 3.618], [8.86, 5.643, 6.629]], "Sn": [[1.044, 2.825, 0.487], [4.354, 2.123, 4.085], [2.602, 0.99, 8.74], [5.861, 4.29, 6.493], [3.544, 8.329, 7.913], [5.032, 3.154, 9.259], [6.983, 8.578, 7.19], [5.303, 6.417, 9.7], [6.997, 4.712, 3.802], [7.396, 4.252, 0.594], [8.43, 10.341, 4.758], [9.942, 4.908, 9.705], [9.632, 8.607, 9.381], [9.875, 10.705, 0.862], [1.009, 6.681, 6.247], [1.999, 9.923, 0.269], [3.681, 5.857, 4.657], [0.592, 9.724, 6.6], [6.887, 8.872, 0.434], [9.26, 2.034, 3.156], [4.935, 0.921, 0.736], [4.174, 4.136, 1.513], [1.457, 3.529, 4.123], [10.651, 1.832, 6.407]], "Zn": [[0.047, 8.631, 3.131], [2.728, 8.727, 4.523], [1.678, 6.448, 9.945], [7.341, 1.427, 6.758], [10.775, 5.492, 1.736]]}}, "run_times": ["melt and quench on the learned potential PET-MAD-S 1.6 (with VASP's single points, to correct its pressure), 6 runs (100 to 103 atoms): 2,884 to 8,931 s each on 16 vCPUs (AMD EPYC).", "r²SCAN+rVV10 relaxation in VASP, 6 runs (100 to 103 atoms): 710 to 1,756 s each on 16 vCPUs (AMD EPYC, Intel Xeon).", "r²SCAN response to a field in VASP, 4 runs (100 to 103 atoms): 1,538 to 3,070 s each on 16 vCPUs (AMD EPYC, Intel Xeon).", "r²SCAN+rVV10 force constants in VASP, 4 runs (100 to 103 atoms): 1,266 to 2,337 s each on 16 vCPUs (AMD EPYC, Intel Xeon).", "r²SCAN+rVV10 elastic constants in VASP, 6 runs (100 to 103 atoms): 2,032 to 3,309 s each on 16 vCPUs (AMD EPYC, Intel Xeon).", "HSE06 levels in VASP, 4 runs (100 to 103 atoms): 225 to 462 s each on 16 vCPUs (AMD EPYC, Intel Xeon).", "r²SCAN optical spectrum in VASP, 4 runs (100 to 103 atoms): 1,137 to 1,930 s each on 16 vCPUs (AMD EPYC, Intel Xeon)."]}